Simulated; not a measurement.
{"formula": "ScCl3", "space_group": "R-3", "property": "relaxed structure and ground state", "method": {"name": "revPBE", "program": "dft", "in_general": "The crystal is relaxed with density functional theory in a plane-wave PAW code, using revPBE, a GGA functional, with spin. DFT starts from a learned potential's guess (PET-MAD or PET-OMat) where that lies near the starting structure, and from the starting structure too where the guess goes far. A few collinear magnetic orders are tried wherever a moment survives, and the relaxation keeps the starting symmetry unless such an order lowers it. All this is at 0 K, for perfectly ordered crystals, without zero-point energy, spin–orbit coupling, a Hubbard U or long-range dispersion forces."}, "caution": "Some of these results are doubtful; see the notes after them.", "values": {"volume_Å3_per_atom": 37.56, "density_g_per_cm3": 1.67, "formation_energy_eV_per_atom": -2.103, "band_gap_eV": 3.95, "least_direct_gap_eV": 3.95, "magnetic_order": "none"}, "structure": {"cell": {"a": 6.597, "c": 23.916}, "sites": [["Sc", "6c", 0, 0, 0.1667], ["Cl", "18f", 0, 0.374, 0.5602]], "relaxed_in": "revPBE", "starting_structure": "a measured one from the Crystallography Open Database", "before_relaxation": {"space_group": "R-3", "cell": {"a": 6.378, "c": 17.79}, "sites": [["Sc", "6c", 0, 0, 0.1667], ["Cl", "18f", 0.001, 0.3457, 0.5791]]}}, "measured": ["Measured at 293 K: a = 6.378 Å and c = 17.790 Å (Acta Chemica Scandinavica, 1994; COD 1558410). The relaxed volume is 43.8% larger. In the measured cell, the relaxed fractional coordinates put the farthest atom 0.38 Å from its measured place."], "notes_on_the_results": {"notes": ["Relaxed ScCl₃: space group R-3, 8 atoms in the primitive cell, 37.56 Å³ per atom, 1.67 g/cm³", "Neighbours: Sc has 6 Cl at 2.53 Å [ScCl₆ octahedron, angles 82 to 97°]. Cl has 2 Sc at 2.53 Å (98° apart). The shortest Sc–Sc distance is 3.81 Å.", "The strongest bonds, judged by their lengths, form layers, and the shortest contact between those is Cl–Cl at 5.50 Å.", "DFT ends in this structure from a learned potential's guess, which lay near the starting structure.", "Formation energy: −2.103 eV per atom, from hcp Sc (space group P6_3/mmc, ferromagnetic in revPBE, unlike the real metal) and Cl₂ molecules.", "Magnetism: no moments survive from a start with parallel spins.", "Band gap (revPBE): 3.95 eV, direct, at the zone-boundary point k = (0.5, 0, 0.5). Here k is in the reciprocal axes of the conventional cell."], "on_the_method": {"caveats": ["Its layers, chains or molecules are all but unbound in this functional, so its volume probably depends on where the relaxation stopped."]}}, "run_times": {"this_calculation": ["revPBE single point (8 atoms, 50 k-points, spin-polarised): 9 s on 4 vCPUs (AMD EPYC).", "revPBE relaxation, 2 runs (8 atoms): 5 s (32 k-points, 2 steps) and 26 s (50 k-points, 12 steps) on 4 vCPUs.", "revPBE relaxation (8 atoms, 196 k-points, 2 steps): 4 s on 16 vCPUs (Intel Xeon).", "revPBE single point with band energies, 3 runs (8 atoms, 32 k-points): from 5 s (bands at 15 k-points) to 7 s (bands at 52 k-points) on 4 vCPUs (AMD EPYC), summing to 18 s.", "Together these used 4.9 vCPU-minutes."]}}